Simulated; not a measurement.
{"formula": "EuNi5P3", "space_group": "Cmcm", "property": "orbital make-up of the electronic states", "method": {"name": "r²SCAN, with Löwdin's projections of the states", "program": "our DFT code", "known_error": "In our tests on 61 crystals, our DFT code and VASP agreed within 0.05 eV on a centre and 1 point on a share nine times in ten, but another choice of orbitals often changes a share by 10 to 60% of itself, and typically moves a centre by 0.1 eV, or by 0.3 for an early metal's d and 0.7 for a metal's p."}, "notes": ["Our DFT code projects the states on free atoms' orbitals, made orthogonal by Löwdin's method, and our own script averages over energy, so counts and shares are approximate.", "A shell's centre is the mean energy of the middle 80% of its filled states, over all its element's atoms, and its marks are the means around their 10% and 90% points. Its count includes its share of the bonds, so a formally empty shell has one too.", "Energies are from the Fermi level, and states are counted down to −12 eV, or −17 for Eu 5d and P 3p. A shell may have gaps between its marks, so its centre is a mean and needn't be a level. Weight in a distant band can pull a mark far out, and the centre too.", "Densities of states are of both spins, and are converged to about 5%, except beside narrow peaks and in dips. Those at the Fermi level are averaged over about 0.1 eV, so beside a steep edge they take in its tail.", "The rest of the states lies in shells that aren't named, such as most elements' outer s, or in no orbital, as between the atoms. Most metals' empty p shells aren't projected on, so their neighbours' counts and shares take in part of that weight.", "The d shell of Eu is wide enough to take in part of the neighbours' states, so its weight in the filled states and at the Fermi level can be too high.", "These states are calculated without spin–orbit coupling, which would split Eu 4f.", "The remaining notes are on the crystal's structure and ground state.", "r²SCAN puts Eu's filled 4f levels too high, which narrows the gap of a compound of divalent Eu or closes it, and its volume can be 5% too small. It also binds trivalent Eu too weakly, by about 0.6 eV for each Eu atom beyond its usual error, in our test against measurement.", "r²SCAN can choose the wrong magnetic order in a metal."], "caution": "The crystal's structure or ground state is in some doubt; see the notes after the results.", "values": {"filled_shells": {"Eu 5d": {"electrons_per_atom": 2.0, "centre_eV": null, "lower_mark_eV": null, "upper_mark_eV": -0.7}, "Eu 4f": {"electrons_per_atom": 6.8, "centre_eV": -0.42, "lower_mark_eV": -0.6, "upper_mark_eV": -0.3}, "Ni 3d": {"electrons_per_atom": 8.8, "centre_eV": -2.49, "lower_mark_eV": -4.7, "upper_mark_eV": -1.0}, "P 3p": {"electrons_per_atom": 3.8, "centre_eV": -5.16, "lower_mark_eV": -7.3, "upper_mark_eV": -1.7}}, "states_at_the_fermi_level_per_eV_per_atom": 0.54, "mean_states_per_eV_per_atom_in_ranges_from_the_fermi_level": {"−1.5 to 0 eV": 1.24, "−0.3 to 0 eV": 0.67, "0 to 0.3 eV": 0.56, "0 to 1.5 eV": 0.41}, "shares_at_the_fermi_level_percent": {"Ni 3d": 56, "P 3p": 19, "Eu 4f": 11, "Eu 5d": 8, "the rest": 6}, "states_at_the_fermi_level_per_eV_per_atom_of_its_element": {"Eu 5d": 0.37, "Eu 4f": 0.52, "Ni 3d": 0.54, "P 3p": 0.31}}, "structure": {"cell": {"a": 3.573, "b": 11.609, "c": 11.422}, "sites": [["Eu", "4c", 0, 0.1614, 0.25], ["Ni", "4a", 0, 0, 0], ["Ni", "8f", 0, 0.1981, 0.5684], ["Ni", "8f", 0, 0.4493, 0.1448], ["P", "4c", 0, 0.8833, 0.25], ["P", "8f", 0, 0.3815, 0.5398]], "relaxed_in": "r²SCAN", "starting_structure": "a calculated one from the Materials Project"}, "ground_state": {"method": "r²SCAN", "program": "our DFT code", "energy_above_hull_meV_per_atom": 0, "magnetic_order": "antiferromagnetic", "kind_of_order_is_decided_in_this_method": false}, "notes_on_the_results": {"notes": ["Part of Eu 5d lies far down, among the s bands, which pull its lower mark down to −11.5 eV, and can pull its centre too, which comes out at −4.04 eV, so neither is given as a value.", "Within 1.5 eV of the Fermi level the density of states, per eV and atom and averaged over about 0.1 eV, is highest (3.34) at −0.40 eV. It stays above half of that from −0.58 to −0.28 eV. Within 1.5 eV of the Fermi level it is lowest (0.27) at +1.10 eV.", "The remaining notes are on the crystal's structure and ground state.", "The magnetic order is undecided, since the lowest states are too close to rank with confidence."]}, "run_times": {"this_property": ["Our DFT code, r²SCAN single point with density of states (36 atoms, 90 k-points, 648-point k-mesh for the density of states, spin-polarised): 7.7 min on 16 vCPUs (AMD EPYC)."]}}